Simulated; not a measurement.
{"material": "Hf0.5Zr0.5O2 with Gd on 6.25% of the cation sites and compensating vacancies on 1.56% of the O sites, as a (111) film at +1% biaxial strain", "series": ["Hf0.5Zr0.5O2 with 2 X on cation sites and 1 anion vacancy, in a cell of 32 formula units, as a (111) film at +1% strain: the element X changes", "Hf0.5Zr0.5O2 with 2 Gd on cation sites and 1 anion vacancy, in a cell of 32 formula units, as a (111) film: the strain changes", "Fluorite oxides with 2 Gd on cation sites and 1 anion vacancy, in a cell of 32 formula units, as a (111) film at +1% strain: the host changes"], "method": "Plane-wave PAW DFT in our DFT code, with static nuclei, in a neutral periodic cell of 32 formula units, Hf15Zr15Gd2O63. Structures were searched with the learned potential PET-MAD, which also proposed the steps, and relaxed on r²SCAN+rVV10's forces at the k-point (¼, ¼, ¼). Values in r²SCAN, PBEsol and LDA are each relaxed again in that functional, on its own lattice, and HSE06's are single points on the r²SCAN+rVV10 structures. Energies, gaps and charges are taken on four k-points that include Γ, after a search for lower electronic states, which also tries spin in the main method, and in the others if the gap is narrow. A gap is between the last filled and the first empty level there, a defect's included. The smooth cutoff is centred at 570 eV, or 510 eV in HSE06. The film is a bulk cell with no surfaces, whose plane is held at this strain from the same composition's stress-free polar phase (positive is tensile). It can stretch and shear out of that plane. The polar phase's long axis is a, its polar and spacer layers alternate along b, and its polar axis is c. Space groups are those of the pure oxides. The starting state was tested for a plateau by relaxing its atoms further, towards 0.001 eV/Å, and then its cell if they moved, and any fall of over 0.5 meV per formula unit was kept. The reversed states and any minimum on a route weren't tested so. The cations are in one fixed quasi-random arrangement. The 4f shell of Gd is held in the core. Coordinations are Hoppe's effective ones, with their weighted bond lengths. The dopants' and vacancies' sites aren't searched again in the reversed state, so it can differ in energy. Uniform reversal is a climbing elastic band on which the rows of anions along c are held in step, as is the ions' net shift along a and b. The atoms are otherwise free. A barrier is its top over the starting state. That top wasn't tested for a second unstable direction, so a lower way may lie beside it. The polarisation is half the charge that a reversal moves along c, by Berry phases. Those phases, and the images' and the reversed state's energies, are at (¼, ¼, ¼). The steepest slope is the field along c at which the band's own path would run downhill throughout. Nothing is relaxed in a field, so it only estimates the intrinsic coercive field. Real films switch by nuclei and moving walls, at lower fields. The free path holds no atoms, and its barrier depends on the cell's size. It was searched with PET-MAD, on which its way between the saddles rests. The other methods have only the saddle that is highest in the main one.", "known_errors": ["The checks against measurements give mean differences, for r²SCAN+rVV10 unless another method is named. Our marks were set beforehand. A value's is in brackets, and changes between compositions or stresses have to be within 50% of their size, with 80% going the right way.", "The polarisation by the tetragonal route, against spontaneous ones inferred from Y-doped HfO2 films: 12% off on 3 values (mark 20%). This met our marks.", "That polarisation, against √3 times the remanent one of (111) HfO2 films with Ce, Y or Zr: 2.1 times as large on 5 values (mark 20%); the changes are 46% off; 2 of 2 go the right way. This missed our marks. A remanent value counts only the part of a film that is polar and switches.", "The steepest slope of a uniform reversal's energy against its polarisation, on the route where it's least, against the coercive fields along c of (111) HfO2 films with Ce, Y or Zr: 7.7 times as large on 5 values (mark 50%). This missed our marks. Films switch by nuclei and moving walls.", "Barriers have no measured values. Other dopants weren't checked, nor the effects of vacancies or strain.", "VASP's r²SCAN+rVV10 differs by 4% on 22 barriers (of 74 meV per formula unit on average).", "In undoped crystals, on 24 barriers (of 106 meV per formula unit on average), the differences from the RPA are 5% for r²SCAN+rVV10, 7% for r²SCAN, 5% for PBEsol, 9% for LDA and 12% for HSE06.", "The free path is searched twice, the second time harder, and the lower sound one is kept. ", "Our DFT code warns that the Berry phases' mesh is coarse, but 2×2×4 k-points changed 15 polarisations by 0.3% at most.", "Another quasi-random arrangement of the dopants changed 48 uniform barriers by 11% on average, and 37 meV per formula unit at most."], "starting_state": {"r²SCAN+rVV10": {"a_b_c_A": [5.286, 5.081, 5.114], "angles_deg": [90.7, 90.7, 90.7], "volume_per_cation_site_A3": 34.33, "by_element": {"Gd": {"coordination": 6.4, "bond_A": 2.303, "bader_charge_e": 2.2}, "Hf": {"coordination": 6.7, "bond_A": 2.137, "bader_charge_e": 2.73}, "Zr": {"coordination": 6.5, "bond_A": 2.147, "bader_charge_e": 2.69}, "O": {"coordination": 3.4, "bond_A": 2.147, "bader_charge_e": -1.36}}, "mean_anion_shifts_from_fluorite_A": {"tetragonal_along_a": 0.349, "polar_along_c": 0.265, "antipolar_along_c": 0.262}, "mean_stress_in_the_plane_GPa": 3.6}, "gap_eV": {"r²SCAN+rVV10": 3.79, "HSE06": 4.89}}, "uniform_reversal": {"by the tetragonal structure": {"motion": "The threefold oxygens go back through their fluorite sites, and the same layers end polar.", "barrier_meV_per_formula_unit": {"r²SCAN+rVV10": 46.0, "r²SCAN": 52.7, "PBEsol": 43.1, "LDA": 41.2, "HSE06": 45.6}, "polarisation_uC_per_cm2": {"r²SCAN+rVV10": 46.5, "r²SCAN": 44.5, "PBEsol": 47.0, "LDA": 49.0}, "steepest_slope_as_a_field_there_and_back_MV_per_cm": {"r²SCAN+rVV10": [10.6, 7.9], "r²SCAN": [14.2, 9.8], "PBEsol": [10.8, 7.8], "LDA": [10.0, 7.8]}, "reversed_state's_energy_meV_per_formula_unit": {"r²SCAN+rVV10": 18.7, "r²SCAN": 18.1, "PBEsol": 16.6, "LDA": 16.4}, "r²SCAN+rVV10": {"tetragonal_minimum": "a distorted one, in which only 69% of the Hf and Zr that could have eight bonds keep them", "polarisation_normal_to_the_film_uC_per_cm2": 26.7, "anions'_mean_travel_against_the_cations_A": 0.518, "effective_charge_of_an_anion_over_that_travel_e": -1.95, "images": {"charge_switched_uC_per_cm2": [0.0, 6.0, 12.3, 19.2, 26.2, 36.0, 44.3, 52.7, 60.0, 67.4, 77.6, 85.9, 93.0], "energy_meV_per_formula_unit": [0.0, 6.4, 20.3, 31.8, 35.2, 30.3, 25.4, 31.5, 41.4, 45.8, 38.9, 25.3, 18.7], "largest_force_left_eV_per_A": 0.08}}, "top": {"r²SCAN+rVV10": {"a_b_c_A": [5.26, 5.098, 5.097], "angles_deg": [90.7, 91.2, 90.8], "volume_per_cation_site_A3": 34.16, "by_element": {"Gd": {"coordination": 6.9, "bond_A": 2.304, "bader_charge_e": 2.2}, "Hf": {"coordination": 6.2, "bond_A": 2.119, "bader_charge_e": 2.73}, "Zr": {"coordination": 6.4, "bond_A": 2.144, "bader_charge_e": 2.69}, "O": {"coordination": 3.2, "bond_A": 2.139, "bader_charge_e": -1.36}}, "mean_anion_shifts_from_fluorite_A": {"tetragonal_along_a": 0.295, "polar_along_c": -0.104, "antipolar_along_c": -0.089}, "mean_stress_in_the_plane_GPa": 1.4}, "gap_eV": {"r²SCAN+rVV10": 4.1, "HSE06": 5.21}}}, "with the layers changing roles": {"motion": "The spacer layers turn polar as the polar ones turn into spacers. Halfway is the Pbcn structure, or the tetragonal one where the antipolar shift vanishes.", "barrier_meV_per_formula_unit": {"r²SCAN+rVV10": 40.7, "r²SCAN": 39.4, "PBEsol": 37.9, "LDA": 35.5, "HSE06": 39.3}, "polarisation_uC_per_cm2": {"r²SCAN+rVV10": 45.7, "r²SCAN": 43.5, "PBEsol": 46.1, "LDA": 48.3}, "steepest_slope_as_a_field_there_and_back_MV_per_cm": {"r²SCAN+rVV10": [9.8, 6.7], "r²SCAN": [9.4, 6.6], "PBEsol": [9.5, 6.1], "LDA": [9.1, 5.3]}, "reversed_state's_energy_meV_per_formula_unit": {"r²SCAN+rVV10": 15.8, "r²SCAN": 13.8, "PBEsol": 15.1, "LDA": 17.3}, "antipolar_shift_near_halfway_A": {"r²SCAN+rVV10": 0.04, "r²SCAN": 0.04, "PBEsol": 0.04, "LDA": 0.04}, "r²SCAN+rVV10": {"polarisation_normal_to_the_film_uC_per_cm2": 26.3, "anions'_mean_travel_against_the_cations_A": 0.509, "effective_charge_of_an_anion_over_that_travel_e": -1.96, "images": {"charge_switched_uC_per_cm2": [0.0, 6.3, 12.5, 20.2, 30.9, 43.6, 54.4, 63.6, 67.1, 72.2, 78.7, 85.4, 91.3], "energy_meV_per_formula_unit": [0.0, 5.4, 17.7, 31.9, 38.7, 35.6, 37.7, 40.6, 40.1, 37.0, 30.2, 20.7, 15.8], "largest_force_left_eV_per_A": 0.08}}, "top": {"r²SCAN+rVV10": {"a_b_c_A": [5.24, 5.111, 5.099], "angles_deg": [90.5, 91.4, 90.9], "volume_per_cation_site_A3": 34.12, "by_element": {"Gd": {"coordination": 6.9, "bond_A": 2.307, "bader_charge_e": 2.2}, "Hf": {"coordination": 6.3, "bond_A": 2.124, "bader_charge_e": 2.73}, "Zr": {"coordination": 6.4, "bond_A": 2.143, "bader_charge_e": 2.69}, "O": {"coordination": 3.2, "bond_A": 2.141, "bader_charge_e": -1.36}}, "mean_anion_shifts_from_fluorite_A": {"tetragonal_along_a": 0.289, "polar_along_c": -0.082, "antipolar_along_c": 0.093}, "mean_stress_in_the_plane_GPa": 1.3}, "gap_eV": {"r²SCAN+rVV10": 4.06, "HSE06": 5.18}}}, "across the cation planes": {"motion": "The threefold oxygens go on through a plane of cations, by the Pbcm structure. That moves charge the opposite way to the other two routes.", "barrier_meV_per_formula_unit": {"r²SCAN+rVV10": 149.6, "r²SCAN": 159.7, "PBEsol": 150.4, "LDA": 150.8, "HSE06": 176.2}, "polarisation_uC_per_cm2": {"r²SCAN+rVV10": 67.4, "r²SCAN": 68.9, "PBEsol": 67.4, "LDA": 67.4}, "steepest_slope_as_a_field_there_and_back_MV_per_cm": {"r²SCAN+rVV10": [18.0, 16.8], "r²SCAN": [18.3, 17.3], "PBEsol": [18.1, 17.2], "LDA": [19.0, 17.9]}, "reversed_state's_energy_meV_per_formula_unit": {"r²SCAN+rVV10": 1.1, "r²SCAN": 1.0, "PBEsol": 0.5, "LDA": 0.1}, "r²SCAN+rVV10": {"polarisation_normal_to_the_film_uC_per_cm2": 38.8, "anions'_mean_travel_against_the_cations_A": 0.725, "effective_charge_of_an_anion_over_that_travel_e": -2.02, "images": {"charge_switched_uC_per_cm2": [0.0, 7.5, 17.5, 30.4, 47.0, 65.3, 85.3, 102.6, 116.7, 127.3, 134.9], "energy_meV_per_formula_unit": [0.0, 8.3, 41.5, 88.4, 131.5, 149.3, 132.2, 90.8, 41.8, 10.1, 1.1], "largest_force_left_eV_per_A": 0.06}}, "top": {"r²SCAN+rVV10": {"a_b_c_A": [5.329, 5.024, 5.056], "angles_deg": [92.0, 90.9, 90.8], "volume_per_cation_site_A3": 33.81, "by_element": {"Gd": {"coordination": 6.4, "bond_A": 2.328, "bader_charge_e": 2.2}, "Hf": {"coordination": 6.2, "bond_A": 2.121, "bader_charge_e": 2.71}, "Zr": {"coordination": 6.0, "bond_A": 2.131, "bader_charge_e": 2.67}, "O": {"coordination": 3.1, "bond_A": 2.121, "bader_charge_e": -1.35}}, "mean_anion_shifts_from_fluorite_A": {"tetragonal_along_a": 0.349, "polar_along_c": 0.61, "antipolar_along_c": 0.608}, "mean_stress_in_the_plane_GPa": 4.6}, "gap_eV": {"r²SCAN+rVV10": 3.93, "HSE06": 4.96}}}}, "easiest_uniform_route": {"r²SCAN+rVV10": "with the layers changing roles", "r²SCAN": "with the layers changing roles", "PBEsol": "with the layers changing roles", "LDA": "with the layers changing roles", "HSE06": "with the layers changing roles"}, "lowest_free_path_found": {"search": "PET-MAD relaxed 14 paths, towards 3 reversed states. The one that was kept, by its r²SCAN+rVV10 top, began as the route with the layers changing roles, taken as a moving front. It has 2 high summits in PET-MAD, of which r²SCAN+rVV10 refined 2.", "barrier_meV_per_formula_unit": {"r²SCAN+rVV10": 32.1, "r²SCAN": 30.4, "PBEsol": 29.4, "LDA": 26.9, "HSE06": 30.4}, "r²SCAN+rVV10": {"barrier_eV_per_cell": 1.03, "barrier_over_the_lowest_uniform_one": 0.79, "rows_of_oxygen_at_the_top": {"under a fifth of the way": 1, "on their way": 9, "over four fifths of the way": 6}}, "top": {"r²SCAN+rVV10": {"a_b_c_A": [5.236, 5.112, 5.102], "angles_deg": [90.4, 91.4, 90.9], "volume_per_cation_site_A3": 34.12, "by_element": {"Gd": {"coordination": 6.9, "bond_A": 2.319, "bader_charge_e": 2.21}, "Hf": {"coordination": 6.3, "bond_A": 2.122, "bader_charge_e": 2.73}, "Zr": {"coordination": 6.5, "bond_A": 2.144, "bader_charge_e": 2.69}, "O": {"coordination": 3.2, "bond_A": 2.141, "bader_charge_e": -1.36}}, "mean_anion_shifts_from_fluorite_A": {"tetragonal_along_a": 0.295, "polar_along_c": -0.096, "antipolar_along_c": 0.114}, "mean_stress_in_the_plane_GPa": 1.0}, "gap_eV": {"r²SCAN+rVV10": 4.18, "HSE06": 5.29}}}, "changes": {"from": "Hf0.5Zr0.5O2 with Gd on 6.25% of the cation sites and compensating vacancies on 1.56% of the O sites, as a (111) film at 0% biaxial strain", "the barrier to uniform reversal by the tetragonal structure, in meV per formula unit": {"r²SCAN+rVV10": -5.9, "r²SCAN": 1.1, "PBEsol": -5.4, "LDA": -3.5, "HSE06": -4.5, "methods_agree_on_the_sign": "too close to tell"}, "the barrier to uniform reversal with the layers changing roles, in meV per formula unit": {"r²SCAN+rVV10": -7.8, "r²SCAN": -8.1, "PBEsol": -7.7, "LDA": -6.7, "HSE06": -6.8, "methods_agree_on_the_sign": "yes"}, "the barrier to uniform reversal across the cation planes, in meV per formula unit": {"r²SCAN+rVV10": 5.6, "r²SCAN": 5.1, "PBEsol": 4.8, "LDA": 5.9, "HSE06": 5.0, "methods_agree_on_the_sign": "yes"}, "the barrier on the lowest free path found, in meV per formula unit": {"r²SCAN+rVV10": -8.4, "r²SCAN": -9.5, "PBEsol": -8.3, "LDA": -7.5, "HSE06": -7.7, "methods_agree_on_the_sign": "yes"}, "the polarisation that reverses by the tetragonal structure, in μC/cm²": {"r²SCAN+rVV10": -2.3, "r²SCAN": -2.5, "PBEsol": -2.3, "LDA": -2.1, "methods_agree_on_the_sign": "yes"}, "the polarisation that reverses across the cation planes, in μC/cm²": {"r²SCAN+rVV10": 1.4, "r²SCAN": 1.5, "PBEsol": 1.2, "LDA": 1.3, "methods_agree_on_the_sign": "yes"}}, "r²SCAN+rVV10_structure_at_the_top_with_the_layers_changing_roles": {"cell_A": [[10.48, 0.004, -0.095], [-0.163, 10.22, -0.095], [-0.163, 0.004, 10.196]], "fractional_positions": {"Gd": "0.9984 0.9940 0.0246; 0.2434 0.5020 0.2739", "Hf": "0.0079 0.9983 0.5246; 0.9969 0.2564 0.7733; 0.0126 0.4924 0.5228; 0.9884 0.7529 0.2778; 0.2623 0.2510 0.5220; 0.2611 0.7519 0.5240; 0.5036 0.2493 0.2805; 0.4917 0.2636 0.7839; 0.5076 0.5234 0.0121; 0.5096 0.4997 0.5247; 0.4958 0.7606 0.2784; 0.7469 0.9866 0.7720; 0.7583 0.2424 0.0107; 0.7592 0.2473 0.5216; 0.7600 0.7446 0.0102", "Zr": "0.9930 0.2513 0.2779; 0.0022 0.5033 0.0185; 0.9976 0.7495 0.7669; 0.2394 0.9934 0.2816; 0.2452 0.9923 0.7723; 0.2351 0.2335 0.0068; 0.2445 0.4988 0.7762; 0.2529 0.7567 0.0284; 0.4995 0.0169 0.0259; 0.5120 0.0026 0.5282; 0.4921 0.7639 0.7785; 0.7428 0.0016 0.2675; 0.7340 0.4998 0.2678; 0.7466 0.4900 0.7688; 0.7565 0.7487 0.5166", "O": "0.1558 0.1143 0.1401; 0.0896 0.1101 0.3811; 0.1708 0.1110 0.6263; 0.1073 0.1264 0.8808; 0.0979 0.3617 0.1409; 0.1419 0.3611 0.4070; 0.1054 0.3696 0.6513; 0.1420 0.3736 0.8953; 0.1538 0.6104 0.1115; 0.0879 0.6157 0.3828; 0.1664 0.6144 0.6290; 0.0931 0.6109 0.8706; 0.1069 0.8553 0.1567; 0.1468 0.8686 0.4055; 0.1035 0.8707 0.6480; 0.1463 0.8665 0.8931; 0.3989 0.1717 0.1241; 0.3462 0.1391 0.3806; 0.4220 0.1421 0.6334; 0.3505 0.1338 0.8787; 0.4007 0.3813 0.3907; 0.3555 0.3839 0.6486; 0.3883 0.3845 0.9125; 0.4031 0.6381 0.1336; 0.3486 0.6530 0.3848; 0.4180 0.6378 0.6321; 0.3518 0.6373 0.8847; 0.3489 0.8943 0.1470; 0.3989 0.8900 0.3988; 0.3563 0.8817 0.6505; 0.3942 0.8873 0.9006; 0.6443 0.1400 0.1410; 0.5982 0.1147 0.3871; 0.6737 0.1055 0.6287; 0.6005 0.1294 0.8852; 0.5547 0.3999 0.1578; 0.6503 0.3657 0.3941; 0.6023 0.3622 0.6455; 0.6406 0.3797 0.9007; 0.6527 0.6315 0.1313; 0.5890 0.6167 0.3825; 0.6679 0.6032 0.6238; 0.6062 0.6307 0.8785; 0.5884 0.8938 0.1532; 0.6485 0.8680 0.3931; 0.6055 0.8644 0.6469; 0.6419 0.8799 0.9029; 0.8888 0.1398 0.1402; 0.8440 0.1338 0.3867; 0.9205 0.1391 0.6293; 0.8497 0.1225 0.8806; 0.8301 0.3851 0.1407; 0.8963 0.3825 0.3973; 0.8566 0.3774 0.6491; 0.8930 0.3656 0.8992; 0.9072 0.6380 0.1284; 0.8361 0.6390 0.3720; 0.9138 0.6335 0.6232; 0.8507 0.6155 0.8865; 0.8409 0.8743 0.1496; 0.8979 0.8814 0.3984; 0.8546 0.8816 0.6437; 0.8849 0.8597 0.8878"}}, "run_times": ["tighter r²SCAN+rVV10 relaxations of the phases in our DFT code, 6 runs (95 atoms): 49 to 209 s each on 8 vCPUs (AMD EPYC, Intel Xeon).", "one route's r²SCAN+rVV10 relaxations and elastic bands in our DFT code, with starts and steps from PET-MAD, 4 runs (95 atoms): 822 to 1,642 s each on 8 vCPUs (AMD EPYC, Intel Xeon).", "a search for paths with PET-MAD, and its r²SCAN+rVV10 saddles in our DFT code, 2 runs (95 atoms): 1,114 to 1,399 s each on 16 vCPUs (AMD EPYC, Intel Xeon).", "r²SCAN+rVV10 single points in our DFT code, with a search for lower electronic states and Bader charges (95 atoms): 1,924 s on 8 vCPUs (Intel Xeon).", "the phases, bands and saddle relaxed again in r²SCAN, in our DFT code, with steps from PET-MAD, 2 runs (95 atoms): 227 to 2,079 s each on 8 vCPUs (AMD EPYC, Intel Xeon).", "tighter r²SCAN relaxations of the phases in our DFT code, 2 runs (95 atoms): 44 to 375 s each on 8 vCPUs (AMD EPYC, Intel Xeon).", "r²SCAN single points in our DFT code, with a search for lower electronic states (95 atoms): 797 s on 8 vCPUs (Intel Xeon).", "the phases, bands and saddle relaxed again in PBEsol, in our DFT code, with steps from PET-MAD, 2 runs (95 atoms): 198 to 2,324 s each on 8 vCPUs (Intel Xeon).", "tighter PBEsol relaxations of the phases in our DFT code, 2 runs (95 atoms): 36 to 231 s each on 8 vCPUs (AMD EPYC).", "PBEsol single points in our DFT code, with a search for lower electronic states (95 atoms): 587 s on 8 vCPUs (Intel Xeon).", "the phases, bands and saddle relaxed again in LDA, in our DFT code, with steps from PET-MAD, 2 runs (95 atoms): 186 to 2,433 s each on 8 vCPUs (Intel Xeon).", "tighter LDA relaxations of the phases in our DFT code, 2 runs (95 atoms): 31 to 268 s each on 8 vCPUs (AMD EPYC, Intel Xeon).", "LDA single points in our DFT code, with a search for lower electronic states (95 atoms): 523 s on 8 vCPUs (Intel Xeon).", "HSE06 single points in our DFT code, with a search for lower electronic states (95 atoms): 3,769 s on 16 vCPUs (AMD EPYC).", "HSE06 single points in our DFT code, with a search for lower electronic states (95 atoms): 119 s on one H100.", "r²SCAN+rVV10 single points in our DFT code, with a search for lower electronic states and Berry phases (95 atoms): 1,596 s on 8 vCPUs (AMD EPYC).", "r²SCAN single points in our DFT code, with a search for lower electronic states and Berry phases (95 atoms): 3,293 s on 8 vCPUs (Intel Xeon).", "PBEsol single points in our DFT code, with a search for lower electronic states and Berry phases (95 atoms): 1,551 s on 8 vCPUs (AMD EPYC).", "LDA single points in our DFT code, with a search for lower electronic states and Berry phases (95 atoms): 1,115 s on 8 vCPUs (AMD EPYC 9755)."]}